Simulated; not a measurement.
{"material": "amorphous SiO₂/largely crystalline HfO₂ with an oxide layer of 50% In and 50% Sr", "family": "dipole layers between amorphous silica and largely crystalline hafnia", "design": {"dopant": "Sr", "codopant": "In", "share": 50}, "added_cations_1e14_per_cm2": {"In": 3.63, "Sr": 3.63}, "method": "Learned potentials made this structure. NEP89 quenched the two films, and PET-MAD relaxed them, and then, with every mass set to 25 u, melted the middle of the stack at 5000 K, held it at 3200 K for 4.5 ps, cooled it to 1400 K in 9 ps and then to 100 K, and relaxed it. r²SCAN at 500 eV (PAW, Γ point, dipole correction) then relaxed it for up to 12 steps, towards 0.12 eV/Å. Atoms tagged 0 stayed where the potentials put them, and those tagged 2 moved as one body. The undoped stacks' and crystalline oxides' values were calculated beforehand in the DFT code, with the same PAW files. A threshold shift is the vacuum step of a blank, which is the same stack with a layer of HfO₂, less this stack's.", "check_against_measurements": "This method missed its check: for six elements, differences between mean shifts were 0.32 V off, where 0.25 was allowed and predicting no change gives 0.44. That supports a large change's direction, and not its size. The other quantities are unchecked. No measured shift was compared for In. Measured with Sr alone, in other stacks: the most negative of five caps of unknown dose (Kirsch et al., Applied Physics Letters, 2008), whose shifts were 0.25 to 0.6 V in size (Sivasubramani et al., VLSI Symposium 2007).", "limits": "There is no silicon channel, gate metal or fixed charge, and the layer was put at the interface by hand. The potentials have no explicit long-range electrostatics. PET-MAD's energies favour large dipoles more than r²SCAN's do, so it probably exaggerates differences between layers. The slab's free faces can set its gap. The melt's height is fixed by an assumed volume for each oxide, which the added thickness mostly repeats.", "note": "This is one small glass. Its step scatters from glass to glass by 0.6 to 1.2 V, depending on the layer, so only the mean of many is a prediction. A state's shares are as the DFT code divides it among the atoms, and another division would give other shares.", "zero_of_the_shifts": "The blank only adds HfO₂ to HfO₂, which should shift nothing, yet its vacuum step lies 0.26 ± 0.05 V from that of the stack with no layer, for an unknown cause. So the zero of these shifts is unsure by about that much, and those from the blank were mostly more negative than the measured ones.", "threshold_shift_of_all_cells_V": {"mean": -0.814, "standard_error": 0.07, "cells": 127, "mean_from_the_stack_with_no_layer": -0.549}, "r2SCAN": {"vacuum_step_hafnia_less_silica_eV": -0.892, "slab_gap_eV": 3.058, "highest_filled_state_shares": {"O": 0.95, "Si": 0.0, "Hf": 0.05, "In": 0.0, "Sr": 0.0}, "lowest_empty_state_shares": {"O": 0.56, "Si": 0.02, "Hf": 0.11, "In": 0.3, "Sr": 0.01}, "threshold_shift_V": -0.115, "largest_force_left_eV_per_angstrom": 0.076, "dopants": {"In": {"effective_coordination_number": 4.55, "oxygen_bond_angstrom": 2.104, "share_of_its_oxygens_on_Si": 0.53, "share_of_its_oxygens_on_Hf": 0.59}, "Sr": {"effective_coordination_number": 5.8, "oxygen_bond_angstrom": 2.584, "share_of_its_oxygens_on_Si": 0.86, "share_of_its_oxygens_on_Hf": 0.23}}, "Si_O_Si_bridges": 38, "oxygens_on_one_Si": 20, "O_O_bonds": 0}, "structure_from_the_learned_potentials": {"cell_angstrom": [10.5, 10.5, 29.0], "elements": "O Si O Si O O O O O O Si O Si O O O O Si O Si O O O Si O O Si O O O O Si Si Si O O Si O Si O O O O O O O Si Si Si O Si O Si Si O Si O O O O Si O Si Si O O O O O O Si O O Hf O O Hf Hf Hf Hf O Hf O O Hf O Hf Hf Hf Hf O Hf O O O Hf O O Hf Hf O O O O O O O O O O O Hf Hf O O O O O Hf O Hf Hf O Hf Hf O O O Hf O O O O O O O Hf O O O O O O O In O O Sr O In Sr In O In Sr O O O Sr O O O", "tags": "011100111010010010100100011001100000111000110001110100000111101111111011211212222112122221111221122112222122121211212221211211122221121111121211111111111111111111", "positions_angstrom": [[3.092, 1.121, 7.68], [1.058, 8.808, 13.305], [5.331, 5.798, 9.863], [8.726, 9.572, 10.301], [2.183, 6.984, 5.889], [3.866, 6.94, 7.929], [1.962, 2.25, 9.646], [9.75, 8.554, 9.507], [2.167, 0.976, 11.826], [9.058, 6.115, 8.598], [2.503, 10.051, 11.042], [5.565, 9.463, 7.522], [1.804, 0.98, 8.645], [10.427, 6.397, 10.776], [3.583, 2.873, 5.866], [0.832, 9.074, 6.527], [8.704, 3.032, 10.81], [8.568, 6.41, 7.088], [1.932, 10.137, 9.533], [7.041, 9.083, 8.083], [3.903, 4.361, 8.163], [10.425, 7.616, 13.261], [1.005, 6.893, 8.2], [4.42, 4.039, 6.649], [9.868, 6.897, 6.198], [9.076, 0.628, 9.877], [9.377, 4.283, 14.329], [9.535, 0.22, 5.519], [8.294, 2.97, 8.148], [1.508, 9.007, 11.765], [8.551, 9.417, 11.867], [8.001, 0.454, 6.052], [0.483, 0.132, 6.254], [3.167, 1.306, 6.075], [6.786, 10.088, 5.314], [8.024, 4.979, 6.465], [2.331, 10.38, 16.374], [4.078, 5.466, 12.501], [4.936, 5.711, 13.909], [7.524, 7.674, 7.329], [7.779, 2.079, 5.873], [0.487, 0.898, 7.701], [7.195, 9.054, 9.695], [9.293, 5.356, 12.979], [7.997, 10.326, 7.581], [5.934, 3.531, 6.855], [3.774, 6.914, 6.285], [8.188, 2.072, 9.637], [2.779, 2.32, 11.07], [2.452, 8.381, 14.034], [7.532, 3.424, 6.797], [4.367, 2.305, 11.208], [3.947, 5.738, 9.036], [5.308, 9.598, 5.925], [4.627, 8.132, 5.573], [0.841, 7.464, 6.676], [4.285, 0.281, 5.507], [6.663, 1.621, 10.044], [6.039, 8.607, 15.998], [5.718, 9.394, 13.128], [7.284, 2.074, 14.668], [4.343, 5.45, 5.821], [10.236, 7.002, 9.293], [2.672, 5.185, 11.739], [6.62, 1.752, 13.214], [0.23, 10.013, 13.99], [2.213, 3.647, 11.766], [2.778, 5.772, 10.221], [6.296, 6.301, 13.284], [1.712, 0.873, 5.442], [0.007, 6.227, 12.374], [9.551, 5.296, 15.577], [3.765, 3.295, 21.679], [7.232, 8.438, 17.56], [2.554, 10.396, 17.993], [8.966, 8.541, 23.634], [9.395, 6.909, 19.567], [10.263, 3.29, 23.262], [2.351, 8.543, 22.161], [5.015, 3.291, 23.264], [6.486, 10.291, 21.872], [4.648, 8.912, 14.656], [1.238, 1.054, 16.145], [9.015, 6.79, 21.676], [9.069, 10.33, 19.595], [8.965, 1.543, 23.634], [10.262, 6.79, 23.262], [10.264, 10.29, 23.263], [7.6, 1.541, 22.158], [9.192, 3.233, 19.557], [2.631, 8.321, 20.025], [3.727, 3.195, 19.525], [4.83, 4.603, 18.118], [9.015, 10.289, 21.677], [3.717, 8.544, 23.637], [9.915, 10.374, 15.841], [8.568, 1.06, 15.003], [3.716, 5.047, 23.638], [2.35, 5.044, 22.162], [3.814, 6.806, 19.429], [10.448, 3.184, 13.997], [0.907, 5.041, 23.684], [3.716, 1.544, 23.636], [8.966, 5.042, 23.635], [1.238, 6.793, 21.873], [8.761, 8.79, 16.166], [9.016, 3.291, 21.676], [6.159, 8.54, 23.682], [7.696, 3.489, 18.048], [6.488, 3.29, 21.873], [2.72, 2.909, 17.74], [5.014, 10.29, 23.263], [1.217, 1.578, 18.354], [7.914, 8.506, 19.754], [6.158, 1.54, 23.685], [8.14, 6.61, 17.832], [1.237, 3.291, 21.875], [1.237, 10.293, 21.874], [7.601, 5.041, 22.158], [7.804, 1.568, 19.927], [2.35, 1.542, 22.162], [6.719, 5.302, 18.404], [10.424, 8.662, 19.913], [7.6, 8.541, 22.159], [1.379, 8.648, 18.483], [2.898, 5.084, 19.957], [7.592, 10.391, 18.002], [3.765, 10.292, 21.678], [5.014, 6.79, 23.262], [6.486, 6.79, 21.872], [3.766, 6.794, 21.678], [7.626, 5.093, 20.085], [10.361, 10.345, 17.953], [0.908, 8.541, 23.686], [0.292, 7.012, 17.992], [4.895, 4.35, 14.776], [6.72, 1.723, 17.975], [5.701, 7.123, 18.674], [10.145, 5.015, 19.471], [0.908, 1.54, 23.686], [10.384, 3.015, 17.831], [6.158, 5.04, 23.684], [2.947, 7.354, 17.714], [1.372, 8.999, 16.276], [2.246, 7.09, 15.723], [4.081, 9.755, 11.073], [1.549, 5.86, 12.673], [9.967, 1.548, 12.423], [1.94, 5.139, 16.057], [0.192, 4.995, 17.245], [6.497, 3.931, 11.473], [3.681, 4.066, 16.364], [5.158, 1.948, 19.015], [5.655, 0.678, 11.692], [8.015, 8.014, 13.921], [7.864, 3.598, 14.431], [3.667, 10.402, 15.515], [10.306, 1.525, 19.861], [5.531, 7.732, 11.182], [2.395, 1.804, 20.013], [4.251, 6.875, 14.845], [6.342, 1.945, 16.003]]}, "structure_after_r2SCAN": {"cell_angstrom": [10.5, 10.5, 29.0], "elements": "O Si O Si O O O O O O Si O Si O O O O Si O Si O O O Si O O Si O O O O Si Si Si O O Si O Si O O O O O O O Si Si Si O Si O Si Si O Si O O O O Si O Si Si O O O O O O Si O O Hf O O Hf Hf Hf Hf O Hf O O Hf O Hf Hf Hf Hf O Hf O O O Hf O O Hf Hf O O O O O O O O O O O Hf Hf O O O O O Hf O Hf Hf O Hf Hf O O O Hf O O O O O O O Hf O O O O O O O In O O Sr O In Sr In O In Sr O O O Sr O O O", "tags": "011100111010010010100100011001100000111000110001110100000111101111111011211212222112122221111221122112222122121211212221211211122221121111121211111111111111111111", "positions_angstrom": [[3.092, 1.121, 7.68], [0.999, 9.137, 13.169], [5.319, 5.854, 9.868], [8.755, 9.57, 10.273], [2.183, 6.984, 5.889], [3.866, 6.94, 7.929], [1.871, 2.269, 9.63], [9.723, 8.63, 9.322], [2.223, 1.006, 11.773], [9.058, 6.115, 8.598], [2.505, 10.07, 10.976], [5.565, 9.463, 7.522], [1.804, 0.98, 8.645], [10.479, 6.627, 10.753], [3.583, 2.873, 5.866], [0.832, 9.074, 6.527], [8.681, 3.107, 10.787], [8.568, 6.41, 7.088], [1.98, 10.124, 9.46], [7.041, 9.083, 8.083], [3.903, 4.361, 8.163], [10.563, 7.802, 13.373], [1.005, 6.893, 8.2], [4.42, 4.039, 6.649], [9.868, 6.897, 6.198], [9.062, 0.658, 9.952], [9.178, 4.719, 14.183], [9.535, 0.22, 5.519], [8.294, 2.97, 8.148], [1.386, 9.093, 11.606], [8.618, 9.153, 11.784], [8.001, 0.454, 6.052], [0.483, 0.132, 6.254], [3.167, 1.306, 6.075], [6.786, 10.088, 5.314], [8.024, 4.979, 6.465], [2.28, 10.945, 16.09], [4.043, 5.437, 12.507], [4.912, 6.002, 13.807], [7.524, 7.674, 7.329], [7.779, 2.079, 5.873], [0.487, 0.898, 7.701], [7.194, 9.116, 9.681], [9.202, 5.735, 12.818], [7.997, 10.326, 7.581], [5.934, 3.531, 6.855], [3.774, 6.914, 6.285], [8.19, 2.102, 9.637], [2.756, 2.374, 11.006], [2.459, 8.909, 13.856], [7.532, 3.424, 6.797], [4.335, 2.428, 11.039], [3.947, 5.738, 9.036], [5.308, 9.598, 5.925], [4.627, 8.132, 5.573], [0.841, 7.464, 6.676], [4.285, 0.281, 5.507], [6.654, 1.662, 9.947], [5.919, 8.976, 15.834], [5.797, 9.676, 12.984], [7.204, 2.414, 14.411], [4.343, 5.45, 5.821], [10.225, 7.076, 9.241], [2.638, 5.198, 11.733], [6.404, 2.047, 13.058], [0.132, 10.368, 13.727], [2.134, 3.651, 11.779], [2.762, 5.712, 10.196], [6.262, 6.513, 13.116], [1.712, 0.873, 5.442], [0.045, 6.497, 12.345], [9.139, 5.795, 15.398], [3.682, 3.91, 21.42], [7.1, 9.01, 17.406], [2.471, 10.992, 17.715], [8.882, 9.157, 23.374], [9.325, 7.519, 19.329], [10.179, 3.906, 23.003], [2.268, 9.158, 21.902], [4.931, 3.906, 23.004], [6.403, 10.906, 21.612], [4.602, 9.33, 14.446], [1.18, 1.601, 15.824], [8.931, 7.405, 21.417], [8.994, 10.93, 19.342], [8.882, 2.159, 23.374], [10.179, 7.405, 23.002], [10.18, 10.905, 23.003], [7.516, 2.156, 21.899], [9.084, 3.833, 19.297], [2.559, 8.899, 19.754], [3.576, 3.818, 19.315], [4.639, 5.354, 18.018], [8.931, 10.905, 21.417], [3.633, 9.159, 23.378], [9.856, 10.823, 15.596], [8.554, 1.491, 14.651], [3.633, 5.663, 23.379], [2.267, 5.659, 21.903], [3.738, 7.357, 19.178], [10.378, 3.723, 14.042], [0.823, 5.656, 23.425], [3.633, 2.159, 23.377], [8.882, 5.658, 23.375], [1.154, 7.408, 21.614], [8.662, 9.322, 16.001], [8.933, 3.906, 21.416], [6.076, 9.155, 23.423], [7.568, 4.09, 17.784], [6.404, 3.906, 21.614], [2.552, 3.546, 17.536], [4.93, 10.905, 23.004], [1.108, 2.175, 18.076], [7.843, 9.1, 19.55], [6.075, 2.156, 23.425], [8.054, 7.204, 17.628], [1.153, 3.906, 21.615], [1.154, 10.908, 21.614], [7.517, 5.656, 21.899], [7.702, 2.184, 19.674], [2.266, 2.158, 21.903], [6.617, 5.893, 18.145], [10.352, 9.278, 19.642], [7.516, 9.157, 21.9], [1.319, 9.238, 18.229], [2.72, 5.692, 19.745], [7.48, 10.961, 17.811], [3.682, 10.907, 21.419], [4.93, 7.405, 23.003], [6.403, 7.406, 21.612], [3.682, 7.409, 21.419], [7.5, 5.686, 19.824], [10.274, 10.949, 17.684], [0.824, 9.156, 23.427], [0.218, 7.6, 17.724], [4.979, 4.816, 14.898], [6.629, 2.305, 17.767], [5.639, 7.747, 18.479], [10.027, 5.615, 19.21], [0.824, 2.156, 23.427], [10.25, 3.607, 17.561], [6.075, 5.655, 23.425], [2.898, 7.938, 17.452], [1.293, 9.565, 16.027], [2.171, 7.631, 15.518], [4.069, 9.763, 11.04], [1.538, 5.96, 12.618], [10.203, 2.091, 12.401], [1.747, 5.704, 15.807], [-0.018, 5.596, 16.964], [6.472, 4.097, 11.433], [3.514, 4.723, 16.242], [5.022, 2.636, 18.694], [5.622, 0.815, 11.554], [8.052, 8.077, 13.935], [7.725, 3.944, 14.053], [3.642, 10.88, 15.266], [10.203, 2.128, 19.591], [5.631, 7.847, 11.117], [2.279, 2.391, 19.752], [4.17, 7.272, 14.544], [6.356, 2.337, 15.792]]}, "run_times": ["melt and quench of 2 cells with the learned potential PET-MAD, 64 runs (162 atoms): 3,182 to 5,678 s each on 4 vCPUs (AMD EPYC, Intel Xeon).", "r²SCAN relaxation, 128 runs (162 atoms): 132 to 921 s each on 16 vCPUs (AMD EPYC, Intel Xeon).", "HSE06 single point, 4 runs (162 atoms): 503 to 770 s each on 16 vCPUs (AMD EPYC)."]}